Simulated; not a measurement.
{"formula": "SrCmAtO6", "space_group": "P-31c", "property": "effective masses", "method": {"name": "r²SCAN without spin–orbit coupling or phonons, as the bare bands' conductivity masses, averaged over each edge's carriers at 300 K", "program": "The DFT code and BoltzTraP2 26.3.1"}, "notes": ["A carrier's mass is the harmonic mean over directions.", "The distance to the next band is the least at one k-point, among the states within 0.1 eV of the edge.", "The masses are averaged over magnetic domains.", "The moments are held in their order, which a real crystal may have lost at 300 K. Another order, even of nearly the same energy, can halve or double a heavy mass.", "Values are capped at 50 mₑ. A heavier mass is only rough, and the interpolation's noise can make it far too light.", "In reality an actinide's 5f bands are much changed by spin–orbit coupling and by correlation, which are left out, so the figures for any edge that is made of them are only a rough guide.", "The remaining notes are on the crystal's structure and ground state.", "Nearly all the compounds of At and Cm from which the hull is built are copies of like elements' compounds, so a missing competing phase is likelier than usual.", "Spin–orbit coupling, left out unless a result names it, is strong in At. In our r²SCAN tests it raised four astatides' formation energies by 0.2 eV per At atom, lowered KAtF₄'s by as much, and narrowed the astatides' gaps by up to 0.9 eV.", "A partly filled 5f shell has several states in r²SCAN, and a calculation can end in one that is up to 0.1 eV per atom above the lowest, with another gap and another ranking of the magnetic orders.", "The ground state's moments on curium are the spins alone, without the orbital moments that spin–orbit coupling brings. The real moments on curium, and their order, may be quite different, or they may vanish.", "r²SCAN puts the filled 5f levels of curium too high and the empty ones too low, so the real gap may be much wider than r²SCAN's, as it was by 1.5 to 2 eV in our tests of three dioxides.", "The ground state's band edges weren't searched for again with spin–orbit coupling, so its gap with that may be too wide. The ground state's two gaps alone don't show whether spin–orbit coupling has inverted the bands.", "With spin–orbit coupling a gap in r²SCAN is usually too narrow, unless the bands are inverted, so it needn't be nearer the real one than the gap without.", "r²SCAN can choose the wrong magnetic order, or give one to a crystal that really has none."], "caution": "Some of these results are doubtful; see the notes after them.", "structure": {"cell": {"a": 5.866, "c": 10}, "sites": [["Sr", "2b", 0, 0, 0], ["Cm", "2c", "1/3", "2/3", 0.25], ["At", "2d", "2/3", "1/3", 0.25], ["O", "12i", 0.0424, 0.3883, 0.6387]], "relaxed_in": "r²SCAN", "starting_structure": "a guess, made by putting other elements into another crystal's structure, with its cell estimated from like compounds, by learned potentials and a fit to DFT's volumes"}, "values": {"electron_mass_mₑ": 0.88, "electron_masses_by_direction_mₑ": {"in the ab plane": 0.8, "along c": 1.1}, "electron_density_of_states_mass_mₑ": 0.79, "effective_density_of_conduction_states_at_300_K_per_cm3": 1.8e+19, "distance_to_the_next_conduction_band_of_its_spin_eV": 0.24, "hole_mass_mₑ": 12, "hole_masses_by_direction_mₑ": {"in the ab plane": 8.4, "along c": "over 50"}, "hole_density_of_states_mass_mₑ": 14, "effective_density_of_valence_states_at_300_K_per_cm3": 1.4e+21, "distance_to_the_next_valence_band_of_its_spin_eV": 0.0}, "ground_state": {"method": "r²SCAN", "program": "dft", "energy_above_hull_meV_per_atom": 115, "magnetic_order": "antiferromagnetic"}, "notes_on_the_results": {"notes": ["Holes: 8.41 mₑ in the ab plane and 250 along c, with a harmonic mean of 12.4. Their density-of-states mass, with all bands and valleys, is 14.4 mₑ. Two bands of one spin meet at the edge, to within 5 meV.", "The gap of these bands, 0.63 eV, is well under HSE06's, 1.89, so their edges may be other states than the real ones, or have other shapes.", "The magnetic cell is twice as large as the crystal's primitive cell. That folds the bands, so the next band can be the same one, brought from another wavevector."], "on_the_method": {"known_error": "We have no test on magnets or on bands as narrow as its holes', whose masses depend strongly on the functional, and whose real carriers often hop as small polarons."}}, "run_times": {"this_property": ["r²SCAN single point with band energies, 8 runs (36 atoms, 96 k-points, spin-polarised): from 92 s (bands at 1 k-point) to 11 min (bands at 185 k-points) on 16 vCPUs, summing to 47 min.", "BoltzTraP2, band interpolation and Boltzmann transport (36 atoms, 16 bands, 317 irreducible k-points): 6 s on 4 vCPUs (AMD EPYC).", "Together these used 13 vCPU-hours."]}}